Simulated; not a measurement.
{"formula": "K2LaAtO6", "space_group": "Fm-3m", "property": "electric field gradients and quadrupole couplings", "method": {"name": "r²SCAN", "program": "dft", "known_error": "In our tests on 74 crystals, 83 quadrupole couplings of various elements lay typically 10% from the measured ones, and within 25% four times in five, though small ones can be far off."}, "notes": ["The gradients are for atoms at rest. Vzz is the tensor's principal value of largest size. A coupling is the size of eQVzz/h, for the isotope's tabulated quadrupole moment Q (Stone, IAEA, INDC(NDS)-0833, 2021).", "Spin–orbit coupling is left out, which can move the gradients at and beside At. In our tests it moved some heavy elements' by next to nothing, and Bi's in Bi₂Se₃ by over half.", "The remaining notes are on the crystal's structure and ground state.", "Nearly all the compounds of At from which the hull is built are copies of like elements' compounds, so a missing competing phase is likelier than usual.", "Spin–orbit coupling, left out unless a result names it, is strong in At. In our r²SCAN tests it raised four astatides' formation energies by 0.2 eV per At atom, lowered KAtF₄'s by as much, and narrowed the astatides' gaps by up to 0.9 eV.", "The gap in r²SCAN is typically 20 to 30% too narrow, by our tests."], "values": {"sites": {"K": {"Vzz_1e21_V_per_m2": 0.0}, "La": {"Vzz_1e21_V_per_m2": 0.0}, "At": {"Vzz_1e21_V_per_m2": 0.0}, "O": {"Vzz_1e21_V_per_m2": 14.1, "asymmetry": 0.0, "Vzz_axis": "along ⟨100⟩ (towards a neighbouring At)", "isotope": "17O", "quadrupole_coupling_size_MHz": 8.73, "highest_NQR_line_MHz": 2.62}}}, "structure": {"cell": {"a": 8.691}, "sites": [["K", "8c", 0.25, 0.25, 0.25], ["La", "4a", 0, 0, 0], ["At", "4b", 0.5, 0.5, 0.5], ["O", "24e", 0.2708, 0, 0]], "relaxed_in": "r²SCAN", "starting_structure": "a guess, made by putting other elements into another crystal's structure, with its cell estimated from like compounds, by learned potentials and a fit to DFT's volumes"}, "ground_state": {"method": "r²SCAN", "program": "dft", "energy_above_hull_meV_per_atom": 0, "magnetic_order": "none"}, "notes_on_the_results": {"notes": ["Among the atoms of O, Vzz lies along 3 different directions.", "By Löwdin's projections, O's p orbital along the axis of Vzz holds 1.40 electrons, and the two across it 1.83 each on average. These counts move charge from anions to cations, so they compare only between sites with like neighbours, and to about 0.03 electron. In our tests such counts followed large changes of a gradient, but not always those of about 10%."]}, "run_times": {"this_property": ["r²SCAN single point with electric field gradients (10 atoms, 6×6×6 k-mesh): 12 s on 4 vCPUs (Intel Xeon).", "r²SCAN single point (10 atoms, 6×6×6 k-mesh): 13 s on 4 vCPUs (Intel Xeon).", "Together these used 1.7 vCPU-minutes."]}}